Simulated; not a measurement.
{"formula": "Gd3ZnAlS7", "space_group": "P6_3", "property": "electric field gradients and quadrupole couplings", "method": {"name": "r²SCAN", "program": "dft", "known_error": "In our tests on 74 crystals, none a known magnet or with a U, 83 quadrupole couplings lay typically 10% from the measured ones, but small ones can be far off, and in four salts with nearly degenerate d orbitals Fe's Mössbauer splittings were mostly 1.6 to 3 times too large."}, "notes": ["The gradients are for atoms at rest. Vzz is the tensor's principal value of largest size. A coupling is the size of eQVzz/h, for the isotope's tabulated quadrupole moment Q (Stone, IAEA, INDC(NDS)-0833, 2021). A site's number counts its element's sites in the structure's order.", "Spin–orbit coupling is left out, which can move the gradients at and beside Gd. In our tests it moved some heavy elements' by next to nothing, and Bi's in Bi₂Se₃ by over half.", "The gradient at Gd is less sure than the known error says: in our tests on three metals, Gd's was 0.4 to 1.6 times the measured one.", "The gradients are those of the magnetic state, whose order, uneven filling of the orbitals or slight distortion can give a site a gradient or an asymmetry that the structure's symmetry forbids. Where it makes a site's atoms differ, the largest is given. An NQR line leaves out the hyperfine field of that order, which would split it.", "The remaining notes are on the crystal's structure and ground state.", "The gap in r²SCAN is typically 20 to 30% too narrow, by our tests.", "r²SCAN can choose the wrong magnetic order, or give one to a crystal that really has none."], "caution": "The crystal's structure or ground state is in some doubt; see the notes after the results.", "values": {"sites": {"Gd": {"Vzz_1e21_V_per_m2": -10.4, "asymmetry": 0.16, "isotope": "155Gd", "quadrupole_coupling_size_MHz": 320, "highest_NQR_line_MHz": 161}, "Zn": {"Vzz_1e21_V_per_m2": 15.0, "asymmetry": 0.0, "isotope": "67Zn", "quadrupole_coupling_size_MHz": 44.1, "highest_NQR_line_MHz": 13.2}, "Al": {"Vzz_1e21_V_per_m2": -0.162, "asymmetry": 0.0, "Vzz_axis": "along c (towards a neighbouring S)", "isotope": "27Al", "quadrupole_coupling_size_MHz": 0.576, "highest_NQR_line_MHz": 0.173}, "S1": {"Vzz_1e21_V_per_m2": 4.66, "asymmetry": 0.0, "isotope": "33S", "quadrupole_coupling_size_MHz": 7.83, "highest_NQR_line_MHz": 3.91}, "S2": {"Vzz_1e21_V_per_m2": 2.66, "asymmetry": 0.25, "isotope": "33S", "quadrupole_coupling_size_MHz": 4.47, "highest_NQR_line_MHz": 2.26}, "S3": {"Vzz_1e21_V_per_m2": 4.58, "asymmetry": 0.3, "isotope": "33S", "quadrupole_coupling_size_MHz": 7.69, "highest_NQR_line_MHz": 3.9}}}, "structure": {"cell": {"a": 9.785, "c": 6.21}, "sites": [["Gd", "6c", 0.1524, 0.3792, 0], ["Zn", "2a", 0, 0, 0.1602], ["Al", "2b", "1/3", "2/3", 0.4224], ["S", "2b", "1/3", "2/3", 0.7843], ["S", "6c", 0.0948, 0.572, 0.2686], ["S", "6c", 0.1099, 0.2561, 0.5795]], "relaxed_in": "r²SCAN", "starting_structure": "a calculated one from the Materials Project"}, "ground_state": {"method": "r²SCAN", "program": "dft", "energy_above_hull_meV_per_atom": 41, "magnetic_order": "antiferromagnetic", "kind_of_order_is_decided_in_this_method": false}, "notes_on_the_results": {"notes": ["By Löwdin's projections, Al's p orbital along the axis of Vzz holds 0.57 electrons, and the two across it 0.54 each on average. These counts move charge from anions to cations, so they compare only between sites with like neighbours, and to about 0.03 electron. In our tests an imbalance of under 0.2 electron followed the gradient poorly.", "The remaining notes are on the crystal's structure and ground state.", "The crystal's relaxation moved far from the starting structure.", "The magnetic order is undecided, since the lowest states are too close to rank with confidence."]}, "run_times": {"this_property": ["r²SCAN single point with electric field gradients (24 atoms, 96 k-points, spin-polarised): 2.0 min on 16 vCPUs (AMD EPYC).", "r²SCAN single point (24 atoms, 96 k-points, spin-polarised): 4.0 min on 16 vCPUs (AMD EPYC).", "Together these used 96 vCPU-minutes."]}}